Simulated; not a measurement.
{"material": "amorphous Al₂O₃", "defect": "Rh in place of Al", "method": "These results are calculated by density functional theory, in the hybrid HSE06 unless a key names another functional. The film is modelled by 6 periodic cells, with no surface, which were chosen from 8 for a low energy and a wide gap. First the learned potential PET-MAD-S 1.6 quenched them from the melt at about 60 K/ps, with springs to keep hot anions from pairing. r²SCAN then aged each by keeping whichever of over 100 local disturbances lowered it, and r²SCAN+rVV10 relaxed it to zero stress. Plain r²SCAN then relaxed its atoms once more. Each site is a random Al atom of a cell. The film only relaxes about the defect, and isn't melted or annealed with it, so an impurity that was there during growth may be bonded otherwise. Our plane-wave PAW DFT code relaxed each charge at fixed volume and spin, first in r²SCAN (500 eV) from distorted starts and from the neighbouring charges' structures, and then in HSE06 (450 eV) from the best of those, at the k-point (¼, ¼, ¼), with Γ too for the band edges. Spin–orbit coupling and zero-point motion are left out. Charged cells have Kumagai and Oba's correction, and vertical levels that of Gake et al., both in our own code, with the film's dielectric constants from perturbation theory in r²SCAN, at Γ in one to three of its cells.", "known_error": "In our tests, mostly on vacancies, H and main-group guests in oxides and nitrides, a site's thermodynamic level in HSE06 moved by 0.05 eV in VASP at the same structures (root mean square), by 0.2 in a cell four times as large, and by 0.2 with 60% more starts, which moved a mean of six sites by 0.1. Most hardly moved, and a few by 1 eV or more. Those starts moved HSE06's vertical levels by 0.4 eV, and formation energies in both HSE06 and r²SCAN by 0.2, apart from two sites in Si₃N₄. Where we compared them, HSE06's gaps of such cells lay from about 1.5 eV under measured ones (SiO₂ and AlN) to about 1 over (Nb₂O₅), so whether a level near an edge is in a real film's gap isn't settled.", "check_against_measurements": "In HSE06, eleven vertical levels in amorphous oxides were 0.9 eV from measured absorption, photoemission and detrapping energies (root mean square), which misses our bar of 0.6, though an absorption also has the attraction that these leave out. The error in a change was 1.2 eV, against 2.1 for predicting none. HSE06's thermodynamic levels in two silicate glasses failed against redox potentials in melts: under 80% of pairs were in order, and changes were worse than predicting none. A melt compensates each charge and these cells don't, and the errors follow the defect's charge, by about 1 eV for each unit.", "definitions": "A level is the Fermi level at which two relaxed charges are equal in energy, whatever barrier lies between them. A vertical level keeps the atoms of its first charge, and has no attraction between electron and hole. Each method's edges are its own highest filled and lowest empty levels of the same cell with nothing added. They can be tail states, and they and the film's own traps can lie on the miscoordinated atoms that a fast quench leaves. U is the level at which a charge gains an electron less that at which it loses one. It is given only at sites where every carrier is on or beside the defect, and the spin on the Rh changes in both steps with no bond between anions made or broken, so its mean needn't be the difference of the mean levels. A carrier counts as spread if under about half of it lies in a sphere of 15 atoms' volume. So small a cell can't hold a shallow, hydrogen-like state. A state with no unpaired electron is spin-restricted. Each method has its own state of each charge, which is the lowest that it found, except that one with a spread carrier has to be 0.7 eV lower to count, and one with a carrier trapped elsewhere 0.5 eV. Charges that weren't tried can be lower, as the film itself can trap further carriers. A bond is any contact within 0.45 Å of the covalent radii's sum that no third atom bridges at over 80°. Formation energies have the Fermi level at the method's own valence edge, and exchange atoms with fcc Rh and fcc Al. They leave out what the glass itself gained, where undoing the defect shows a gain. If the Rh held all the change, its formal valence would be the charge plus 3.", "charges_tried": ["+1", "0", "−1", "−2"], "sites": 6, "levels": [{"charges": "+1/0", "above_valence_edge_in_hse06_ev": {"mean": 1.31, "standard_deviation": 0.22, "sites": 6}, "below_conduction_edge_in_hse06_ev": {"mean": 4.15, "standard_deviation": 0.3, "sites": 6}, "above_valence_edge_by_site_in_hse06_ev": [1.34, 1.19, 1.4, 0.97, 1.33, 1.63], "above_valence_edge_in_r2scan_ev": {"mean": 0.71, "standard_deviation": 0.22, "sites": 6}}, {"charges": "0/−1", "above_valence_edge_in_hse06_ev": {"mean": 3.1, "standard_deviation": 0.43, "sites": 6}, "below_conduction_edge_in_hse06_ev": {"mean": 2.36, "standard_deviation": 0.46, "sites": 6}, "above_valence_edge_by_site_in_hse06_ev": [3.32, 3.01, 2.72, 3.38, 2.52, 3.66], "above_valence_edge_in_r2scan_ev": {"mean": 2.38, "standard_deviation": 0.39, "sites": 6}}, {"charges": "−1/−2", "above_valence_edge_in_hse06_ev": {"mean": 4.68, "standard_deviation": 0.6, "sites": 6}, "below_conduction_edge_in_hse06_ev": {"mean": 0.78, "standard_deviation": 0.64, "sites": 6}, "above_valence_edge_by_site_in_hse06_ev": [4.58, 4.87, 4.37, 4.99, 3.75, 5.53], "above_valence_edge_in_r2scan_ev": {"mean": 3.8, "standard_deviation": 0.58, "sites": 6}, "notes_on_hse06": ["At 1 of the 6 sites it lies above the conduction edge, so charge −2 is at best metastable."]}], "vertical_levels": [{"from_charge": "+1", "to_charge": "0", "above_valence_edge_in_hse06_ev": {"mean": 2.52, "standard_deviation": 0.21, "sites": 6}, "below_conduction_edge_in_hse06_ev": {"mean": 2.94, "standard_deviation": 0.27, "sites": 6}, "above_valence_edge_by_site_in_hse06_ev": [2.59, 2.58, 2.57, 2.09, 2.69, 2.6]}, {"from_charge": "0", "to_charge": "+1", "above_valence_edge_in_hse06_ev": {"mean": 0.16, "standard_deviation": 0.3, "sites": 6}, "below_conduction_edge_in_hse06_ev": {"mean": 5.3, "standard_deviation": 0.36, "sites": 6}, "above_valence_edge_by_site_in_hse06_ev": [0.2, 0.07, 0.22, -0.01, -0.2, 0.69], "notes_on_hse06": ["At 2 of the 6 sites it lies within the valence band."]}, {"from_charge": "0", "to_charge": "−1", "above_valence_edge_in_hse06_ev": {"mean": 4.68, "standard_deviation": 0.58, "sites": 6}, "below_conduction_edge_in_hse06_ev": {"mean": 0.79, "standard_deviation": 0.59, "sites": 6}, "above_valence_edge_by_site_in_hse06_ev": [4.84, 4.37, 4.45, 5.4, 3.83, 5.17]}, {"from_charge": "−1", "to_charge": "0", "above_valence_edge_in_hse06_ev": {"mean": 1.63, "standard_deviation": 0.36, "sites": 6}, "below_conduction_edge_in_hse06_ev": {"mean": 3.83, "standard_deviation": 0.42, "sites": 6}, "above_valence_edge_by_site_in_hse06_ev": [1.74, 1.67, 1.37, 1.48, 1.26, 2.28]}, {"from_charge": "−1", "to_charge": "−2", "above_valence_edge_in_hse06_ev": {"mean": 6.07, "standard_deviation": 0.41, "sites": 5}, "below_conduction_edge_in_hse06_ev": {"mean": -0.57, "standard_deviation": 0.36, "sites": 5}, "above_valence_edge_by_site_in_hse06_ev": [6.17, 6.34, 5.93, 6.49, 5.44, null], "notes_on_hse06": ["At 5 of the 6 sites it lies within the conduction band.", "At 1 of the 6 sites there is no value, as a carrier lay away from the defect, the orbital nearest the gap wasn't the defect's, the changed state wasn't found on it, or a calculation failed. The mean leaves such sites out."]}, {"from_charge": "−2", "to_charge": "−1", "above_valence_edge_in_hse06_ev": {"mean": 3.05, "standard_deviation": 0.62, "sites": 6}, "below_conduction_edge_in_hse06_ev": {"mean": 2.41, "standard_deviation": 0.68, "sites": 6}, "above_valence_edge_by_site_in_hse06_ev": [3.13, 2.58, 2.88, 3.43, 2.27, 4.02]}], "u_by_charge_in_hse06_ev": {"0": {"mean": 1.79, "standard_deviation": 0.46, "sites": 6}, "−1": {"mean": 1.58, "standard_deviation": 0.28, "sites": 6}}, "states_in_hse06": [{"charge": "+1", "sites_by_where_its_carriers_lie": {"on or beside the defect": 6}, "sites_where_it_is_the_lowest_of_the_charges_tried_somewhere_in_the_gap": 6, "sites_by_unpaired_electrons": {"1": 6}, "sites_by_element_with_most_spin": {"Rh": 6}, "spin_on_the_added_Rh_where_the_state_has_unpaired_electrons": {"mean": 0.63, "standard_deviation": 0.04, "sites": 6}, "bonds_of_the_added_Rh": {"O": {"mean_number": 5.0, "mean_length_angstrom": 1.94}}, "formation_energy_in_r2scan_ev": {"mean": 6.79, "standard_deviation": 0.62, "sites": 6}}, {"charge": "0", "sites_by_where_its_carriers_lie": {"on or beside the defect": 6}, "sites_where_it_is_the_lowest_of_the_charges_tried_somewhere_in_the_gap": 6, "sites_by_unpaired_electrons": {"0": 5, "2": 1}, "sites_by_element_with_most_spin": {"Rh": 1}, "spin_on_the_added_Rh_where_the_state_has_unpaired_electrons": {"mean": 1.38, "sites": 1}, "bonds_of_the_added_Rh": {"O": {"mean_number": 5.2, "mean_length_angstrom": 2.02}}, "formation_energy_in_r2scan_ev": {"mean": 7.49, "standard_deviation": 0.63, "sites": 6}}, {"charge": "−1", "sites_by_where_its_carriers_lie": {"on or beside the defect": 6}, "sites_where_it_is_the_lowest_of_the_charges_tried_somewhere_in_the_gap": 6, "sites_by_unpaired_electrons": {"1": 6}, "sites_by_element_with_most_spin": {"Rh": 6}, "spin_on_the_added_Rh_where_the_state_has_unpaired_electrons": {"mean": 0.81, "standard_deviation": 0.01, "sites": 6}, "bonds_of_the_added_Rh": {"O": {"mean_number": 5.0, "mean_length_angstrom": 2.1}}, "formation_energy_in_r2scan_ev": {"mean": 9.87, "standard_deviation": 0.51, "sites": 6}}, {"charge": "−2", "sites_by_where_its_carriers_lie": {"on or beside the defect": 6}, "sites_where_it_is_the_lowest_of_the_charges_tried_somewhere_in_the_gap": 5, "sites_by_unpaired_electrons": {"0": 4, "2": 2}, "sites_by_element_with_most_spin": {"Rh": 2}, "spin_on_the_added_Rh_where_the_state_has_unpaired_electrons": {"mean": 1.66, "standard_deviation": 0.06, "sites": 2}, "bonds_of_the_added_Rh": {"O": {"mean_number": 4.0, "mean_length_angstrom": 2.11}, "Al": {"mean_number": 0.5, "mean_length_angstrom": 2.65}}, "formation_energy_in_r2scan_ev": {"mean": 13.68, "standard_deviation": 0.71, "sites": 6}}], "film": {"cells": 6, "atoms_in_a_cell": {"Al": 44, "O": 66}, "atoms_of_all_its_cells_by_number_of_bonds_in_r2scan": {"Al": {"4": 123, "5": 122, "6": 19}, "O": {"2": 13, "3": 342, "4": 41}}, "density_in_r2scan_rvv10_g_per_cm3": 3.18, "static_dielectric_constant_in_r2scan": 7.95, "electronic_dielectric_constant_in_r2scan": 2.79, "gap_in_hse06_ev": 5.46, "gap_in_r2scan_ev": 4.36, "cells_found_to_trap_one_hole_stably_with_nothing_added_in_hse06": "6 of 6", "level_of_that_hole_above_valence_edge_in_hse06_ev": {"mean": 0.62, "standard_deviation": 0.25, "sites": 6}, "cells_found_to_trap_one_electron_stably_with_nothing_added_in_hse06": "0 of 6"}, "run_times": ["a batch of r²SCAN relaxations in our DFT code, 96 runs (110 atoms): 11 to 571 s each on 16 vCPUs (AMD EPYC, Intel Xeon).", "a batch of r²SCAN single points in our DFT code, 6 runs (110 atoms): 9 to 12 s each on 16 vCPUs (AMD EPYC).", "a batch of HSE06 relaxations in our DFT code, 36 runs (110 atoms): 48 to 587 s each on 16 vCPUs (AMD EPYC, Intel Xeon).", "a batch of HSE06 single points in our DFT code, 12 runs (110 atoms): 19 to 970 s each on 16 vCPUs (AMD EPYC)."]}